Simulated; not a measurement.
{"formula": "YHf2Zn9", "space_group": "R-3m", "property": "relaxed structure and formation energy", "method": {"name": "r²SCAN", "program": "dft", "known_error": "On alloys and other crystals with few anions or none in our tests, it missed measured formation enthalpies by 0.05 eV per atom and volumes by 1.5% on average. Its competing phases and elements may have used any of our builds. Put on one zero, their energies agreed within 0.13 meV per atom in nine of ten, but about one magnetic run in fifty ended in another state."}, "notes": ["A learned potential took the relaxation's first steps, and DFT finished it. No distortion of lower symmetry was looked for, except any that an order of spins or orbitals brings, so the crystal may be unstable against one.", "The values with spin–orbit coupling rest on a further run, with no atom moved and the spins started along c. All the others leave it out.", "The hull is built from a list of measured and predicted phases of these elements, in the same method. Most of those were relaxed by a learned potential and then loosely by DFT, which in a few left the potential's cell as it was.", "In our tests the cohesive energies of 22 transition metals missed by 0.4 eV per atom on average, and a compound carries its elements' errors in proportion.", "The states at the Fermi level are averaged over about 0.1 eV.", "A label such as Zn1 counts that element's sites, in the structure's order.", "The formation energy is relative to hcp Y (ferromagnetic in r²SCAN, unlike the real metal; the moments lower that metal by about 40 meV per Y atom), hcp Hf and hcp Zn.", "Our list of phases has no other structure of this formula, so none was compared.", "r²SCAN can give a metal moments that are too large, or that the real one lacks, and can choose the wrong order."], "values": {"formation_energy_eV_per_atom": -0.32, "energy_above_hull_meV_per_atom": 0, "cohesive_energy_eV_per_atom": 2.83, "band_gap_eV": 0.0, "states_at_fermi_level_per_eV_per_atom": 0.46, "unenhanced_sommerfeld_coefficient_mJ_per_K2_per_mol_of_atoms": 1.09, "density_g_per_cm3": 8.81, "volume_Å3_per_atom": 16.25, "magnetic_order": "ferromagnetic", "kind_of_order_is_decided_in_this_method": true, "net_moment_μB_per_formula_unit": 1.79, "formation_energy_with_spin_orbit_eV_per_atom": -0.319, "band_gap_with_spin_orbit_eV": 0.0, "states_at_fermi_level_with_spin_orbit_per_eV_per_atom": 0.46, "dimensions_of_bonding": 3, "is_polar": false, "nearest_neighbours_Å": {"Zn–Zn": 2.54, "Hf–Zn": 2.97, "Y–Zn": 3.01}, "neighbours": {"Y": "18 Zn (6 at 3.01 and 12 at 3.36 Å) and 2 Hf at 3.60 Å", "Hf": "12 Zn (3 at 2.97, 6 at 2.99 and 3 at 3.06 Å), 3 Hf at 3.20 Å and 1 Y at 3.60 Å", "Zn1": "6 Zn at 2.54 Å and 6 Hf at 3.06 Å [icosahedron]", "Zn2": "9 Zn (3 at 2.58, 3 at 2.62 and 3 at 3.01 Å) and 3 Y at 3.01 Å", "Zn3": "7 Zn at 2.54 to 2.66 Å, 3 Hf (1 at 2.97 and 2 at 2.99 Å) and 2 Y at 3.36 Å [icosahedron]"}, "lowest_mixture_of_other_formulas": [{"formula": "HfZn2", "space_group": "Fd-3m", "share_of_atoms": 0.5, "formation_energy_eV_per_atom": -0.288, "structure_is_from": "the Materials Project"}, {"formula": "YZn5", "space_group": "P6/mmm", "share_of_atoms": 0.5, "formation_energy_eV_per_atom": -0.345, "structure_is_from": "the Materials Project"}], "energy_above_that_mixture_meV_per_atom": -3}, "structure": {"cell": {"a": 5.207, "c": 24.908}, "sites": [["Y", "3a", 0, 0, 0], ["Hf", "6c", 0, 0, 0.1446], ["Zn", "3b", 0, 0, 0.5], ["Zn", "6c", 0, 0, 0.3352], ["Zn", "18h", 0.1631, 0.8369, 0.2481]], "relaxed_in": "r²SCAN", "before_relaxation": {"source": "a calculated one from the Alexandria database", "space_group": "R-3m", "cell": {"a": 5.273, "c": 25.073}, "sites": [["Y", "3a", 0, 0, 0], ["Hf", "6c", 0, 0, 0.1441], ["Zn", "3b", 0, 0, 0.5], ["Zn", "6c", 0, 0, 0.3354], ["Zn", "18h", 0.1626, 0.8374, 0.2476]]}}, "run_times": {"relaxation_and_ground_state": ["The learned potential PET-MAD, first guess at the structure, which DFT may not use (12 atoms): 20 s on 4 vCPUs (AMD EPYC).", "r²SCAN single point, 3 runs (12 atoms): from 16 s (49 k-points, spin-polarised) to 23 s (256 k-points, spin-polarised, light settings) on 4 vCPUs (AMD EPYC), summing to 56 s.", "r²SCAN single point, 10 runs (spin-polarised): from 21 s (24 atoms, 128 k-points, light settings) to 8.6 min (48 atoms, 256 k-points) on 16 vCPUs (AMD EPYC), summing to 16 min.", "r²SCAN relaxation, 5 runs (spin-polarised): from 17 s (12 atoms, 196 k-points, 5 steps) to 6.2 min (48 atoms, 256 k-points, 4 steps) on 16 vCPUs (AMD EPYC), summing to 9.7 min.", "r²SCAN single point (12 atoms, 256 k-points, spin-polarised, light settings): 1.9 min on 4 vCPUs (AMD EPYC).", "r²SCAN single point (24 atoms, 128 k-points, spin-polarised, light settings): 34 s on 16 vCPUs (AMD EPYC).", "r²SCAN single point with band energies (12 atoms, 1,024 k-points, bands at 150 k-points, spin-polarised): 39 s on 16 vCPUs (AMD EPYC).", "r²SCAN single point with density of states (12 atoms, 108 k-points, 864-point k-mesh for the density of states, spin-polarised): 11 s on 16 vCPUs (AMD EPYC).", "r²SCAN+SOC single point with density of states (12 atoms, 108 k-points, 864-point k-mesh for the density of states): 46 s on 16 vCPUs (AMD EPYC).", "Together these used 7.6 vCPU-hours."]}}